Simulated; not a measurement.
{"formula": "Ag3CrF7", "space_group": "Cm", "property": "Bader charges", "method": {"name": "r²SCAN+U (U = 1 eV on Cr), with Bader's analysis of the density", "program": "our DFT code", "known_error": "In our tests on over 100 crystals, our DFT code's and VASP's mean charges of an element differed by 0.01 e in the median, and by about 0.3 e at most, in perchlorates, where our DFT code's match a calculation with all the electrons."}, "notes": ["Sites are numbered by element in the order of the structure's list, and are given only where an element's atoms differ by 0.05 e or more.", "A Bader charge is not an oxidation state: in a salt it's usually smaller, and in an alloy it also counts how the atoms share the space.", "Our own script averages the atoms' charges, and gives any maximum of the density on a bond between two like atoms of a non-metal or metalloid to those atoms.", "Electrons between the atoms, as in an electride, count as an atom's unless the density has a maximum there.", "The remaining notes are on the crystal's structure and ground state.", "r²SCAN+U can choose the wrong magnetic order, or give one to a crystal that really has none."], "caution": "The crystal's structure or ground state is in some doubt; see the notes after the results.", "values": {"mean_charges_e": {"Ag": 0.96, "Cr": 2.08, "F": -0.71}, "charges_of_unlike_sites_e": {"Ag1": 0.82, "Ag2": 1.03, "F1": -0.72, "F2": -0.71, "F3": -0.63, "F4": -0.72, "F5": -0.73}, "mean_basin_volumes_Å3": {"Ag": 17.5, "Cr": 7.4, "F": 12.7}}, "structure": {"cell": {"a": 7.999, "b": 7.411, "c": 5.927, "beta": 122.21}, "sites": [["Ag", "2a", 0, 0, 0], ["Ag", "4b", 0.0055, 0.2529, 0.5635], ["Cr", "2a", 0.5021, 0, 0.0587], ["F", "2a", 0.3536, 0, 0.2243], ["F", "2a", 0.6246, 0, 0.851], ["F", "2a", 0.993, 0, 0.3921], ["F", "4b", 0.1607, 0.3139, 0.2939], ["F", "4b", 0.343, 0.1926, 0.8268]], "relaxed_in": "r²SCAN+U (U = 1 eV on Cr)", "starting_structure": "a calculated one from the Alexandria database"}, "ground_state": {"method": "r²SCAN+U", "program": "our DFT code", "energy_above_hull_meV_per_atom": 29, "magnetic_order": "ferrimagnetic"}, "notes_on_the_results": {"notes": ["The remaining notes are on the crystal's structure and ground state.", "Another structure of this formula, one built by analogy with a form of Ag₂NiCrF₇, in space group Cmmm, lies 29 meV per atom below the crystal.", "The ground state's Fermi level lies about 0.2 eV below a gap of about 1.9 eV, with 1 hole between them for every 11 atoms.", "The crystal comes out as a metal with its U, which suits insulators: a U favours moments, and an order of charges or orbitals that would open a gap can be missed."]}, "run_times": {"this_property": ["Our DFT code, r²SCAN+U single point with Bader charges (11 atoms, 640 k-points, spin-polarised): 3.7 min on 16 vCPUs (Intel Xeon)."]}}